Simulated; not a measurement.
{"formula": "Ca3Pd2In3", "space_group": "P-62m", "property": "electric field gradients and quadrupole couplings", "method": {"name": "r²SCAN", "program": "our DFT code", "known_error": "In our tests on 74 crystals, 83 quadrupole couplings of various elements lay typically 10% from the measured ones, and within 25% four times in five, though small ones can be far off."}, "notes": ["The gradients are for atoms at rest. Vzz is the tensor's principal value of largest size. A coupling is the size of eQVzz/h, for the isotope's tabulated quadrupole moment Q (Stone, IAEA, INDC(NDS)-0833, 2021).", "Spin–orbit coupling is left out, which can move the gradients at and beside In. In our tests it moved some heavy elements' by next to nothing, and Bi's in Bi₂Se₃ by over half.", "The gradient at Pd is what is left of large parts that cancel. In our repeats of gradients over 0.3 × 10²¹ V/m² that passed our other checks, our DFT code's and VASP's sizes differed by over a quarter at 3 of 36 sites of Pd and 12 of 55 of Pt."], "caution": "Some of these results are doubtful; see the notes after them.", "values": {"sites": {"Ca": {"Vzz_1e21_V_per_m2": 1.72, "asymmetry": 0.54, "isotope": "43Ca", "quadrupole_coupling_size_MHz": 1.7, "highest_NQR_line_MHz": 0.353}, "Pd": {"Vzz_1e21_V_per_m2": 11.7, "asymmetry": 0.0, "isotope": "105Pd", "quadrupole_coupling_size_MHz": 187, "highest_NQR_line_MHz": 56.2}, "In": {"Vzz_1e21_V_per_m2": 10.7, "asymmetry": 0.93, "Vzz_axis": "along c", "isotope": "115In", "quadrupole_coupling_size_MHz": 200, "highest_NQR_line_MHz": 30.9}}}, "structure": {"cell": {"a": 7.512, "c": 3.999}, "sites": [["Ca", "3f", 0.4081, 0, 0], ["Pd", "2d", "1/3", "2/3", 0.5], ["In", "3g", 0.7558, 0, 0.5]], "relaxed_in": "r²SCAN", "starting_structure": "a calculated one from the Alexandria database"}, "ground_state": {"method": "r²SCAN", "program": "our DFT code", "energy_above_hull_meV_per_atom": 83, "magnetic_order": "none"}, "notes_on_the_results": {"notes": ["By Löwdin's projections, In's p orbital along the axis of Vzz holds 0.69 electrons, and the two across it 0.78 each on average. These counts move charge from anions to cations, so they compare only between sites with like neighbours, and to about 0.03 electron. In our tests an imbalance of under 0.2 electron followed the gradient poorly.", "At Ca and Pd, a coarser mesh of k-points may change the gradient by up to a quarter, or by 0.04 × 10²¹ V/m² where it is small.", "Where the asymmetry is near 1, Vzz's sign and axis say little."]}, "run_times": {"this_property": ["Our DFT code, r²SCAN single point with electric field gradients (8 atoms, 2,541 k-points): 21 s on 16 vCPUs (Intel Xeon).", "Our DFT code, r²SCAN single point with electric field gradients (8 atoms, 1,296 k-points): 74 s on 4 vCPUs (Intel Xeon).", "Our DFT code, r²SCAN single point (8 atoms, 588 k-points): 35 s on 4 vCPUs (Intel Xeon).", "Together these used 13 vCPU-minutes."]}}